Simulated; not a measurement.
{"formula": "Ti2TaPd8", "space_group": "C2/m", "property": "optical response and colour of a metal", "method": {"name": "r²SCAN", "program": "dft", "known_error": "In our tests on 21 metals, its reflectance near 633 nm missed the measured one by 4 percentage points in the median, but by 19 to 28 in copper, TiN and AuAl₂, and in an earlier test by 38 in VN."}, "notes": ["The spectrum is that of independent particles, without local fields or spin–orbit coupling. The free electrons' damping isn't calculated, but taken as 0.1 eV. The transitions between bands are smeared by 0.1 eV, and their lifetimes, which would smooth peaks and dips, are left out.", "A reflectance is a flat surface's at normal incidence, and the colour is that of its mirror reflection in daylight. They and ε are means over polarisations. The film is free-standing and has that mean ε, and the sunlight is AM1.5G. The sphere is far smaller than the wavelength, and a value for a range is a mean over photon energy. The dip is the lowest clear local minimum from 390 to 750 nm, and its place is only rough.", "The lowest plasmon is taken as the first energy at which ε₁ rises through zero with an ε₂ under 2, or under 5 if that zero is sharp. The strongest peak of energy loss can lie far higher. Over 8 eV ε₁ often grazes zero, so the plasmon can be many eV wide, and another zero could have counted. Its energy hasn't been tested against measurement."], "structure": {"cell": {"a": 13.968, "b": 3.958, "c": 6.382, "beta": 109.29}, "sites": [["Ti", "4i", 0.2825, 0, 0.3408], ["Ta", "2a", 0, 0, 0], ["Pd", "4i", 0.1051, 0, 0.4522], ["Pd", "4i", 0.1785, 0, 0.9138], ["Pd", "4i", 0.3555, 0, 0.8051], ["Pd", "4i", 0.4603, 0, 0.2677]], "relaxed_in": "r²SCAN", "starting_structure": "a calculated one from the Alexandria database"}, "values": {"unscreened_plasma_energy_of_free_electrons_eV": 3.08, "least_unscreened_plasma_energy_over_polarisations_eV": 2.5, "polarisation_of_plasmon_and_onset": "in the direction in which the crystal conducts best", "lowest_plasmon_eV": 9.95, "interband_onset_eV": null, "reflectance_percent": {"450 nm": 54, "550 nm": 55, "633 nm": 55, "650 nm": 54}, "permittivity_at_633_nm": {"ε1": 11, "ε2": 28}, "dip_in_reflectance": {"wavelength_nm": 480, "reflectance_percent": 53}, "interband_ε2": {"0.5 eV": 53, "0.75 eV": 48, "1 eV": 34, "1.25 eV": 28, "1.5 eV": 26, "2 eV": 28, "3 eV": 26, "5 eV": 8.1}, "colour_CIELAB": {"L*": 79, "a*": 0, "b*": 1, "C*": 1}, "sunlight_absorbed_by_an_opaque_piece_percent": 43, "daylight_through_a_10_nm_film_percent": 16, "width_of_hyperbolic_range_eV": 0.0, "absorption_of_a_small_sphere_in_water_um2_per_um3": {"400 to 700 nm": 8.9, "700 to 1350 nm": 4.2}, "mean_interband_ε2_from_800_to_2500_nm": 37}, "ground_state": {"method": "r²SCAN", "program": "dft", "energy_above_hull_meV_per_atom": 54, "magnetic_order": "none"}, "notes_on_the_results": {"notes": ["The free electrons' plasma energy is 3.08 eV (3.4 along b, 3.2 along a and 2.5 perpendicular to the ab plane). The plasmon is given for light polarised in the direction in which the crystal conducts best. That polarisation's ε₁ first rises through zero at 0.83 eV, but with an ε₂ of 35 that is too damped to count as a plasmon. The lowest zero that is sharp, or has little loss, is the plasmon at 9.95 eV.", "For light polarised in the direction in which the crystal conducts best, the ε₂ of the transitions between bands is already over 1 at 0.3 eV, the lowest energy that is looked at, so no onset is given. A clear window, in which it stays under 1 just above the plasmon, is looked for only where the plasmon lies under 5 eV.", "At 633 nm, depending on the polarisation, the reflectance runs from 53 to 56%, a contrast of 3 points.", "The absorption of a small sphere of it in water has no strong, clear peak between 0.5 and 5 eV, but rises to 58 μm² per μm³ by 5 eV. The sphere's plasmon needs ε₁ near −3.5 and a small ε₂.", "From 0.3 eV, the lowest energy that is looked at, to 0.82 eV, ε₁ is negative for one polarisation and positive for another, and that is the widest of several such stretches. But to count as hyperbolic it has to be larger in size than ε₂ in both, and no such range is 0.05 eV wide. Within that stretch it comes nearest at 0.53 eV, where ε is −15 + 54i along b and 19 + 68i at 39° from c."]}, "run_times": {"this_property": ["r²SCAN single point with independent-particle optics (11 atoms, 432 k-points, 198 bands, k·p interpolation between the k-points): 2.5 min on 16 vCPUs (Intel Xeon)."]}}